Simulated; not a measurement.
{"formula": "Ti4FeCo5", "space_group": "P4/mmm", "property": "electric field gradients and quadrupole couplings", "method": {"name": "r²SCAN", "program": "dft", "known_error": "In our tests on 74 crystals, none a known magnet or with a U, 83 quadrupole couplings lay typically 10% from the measured ones, but small ones can be far off, and in four salts with nearly degenerate d orbitals Fe's Mössbauer splittings were mostly 1.6 to 3 times too large."}, "notes": ["The gradients are for atoms at rest. Vzz is the tensor's principal value of largest size. A coupling is the size of eQVzz/h, for the isotope's tabulated quadrupole moment Q (Stone, IAEA, INDC(NDS)-0833, 2021). A site's number counts its element's sites in the structure's order.", "The gradients are those of the magnetic state, whose order, uneven filling of the orbitals or slight distortion can give a site a gradient or an asymmetry that the structure's symmetry forbids. Where it makes a site's atoms differ, the largest is given. An NQR line leaves out the hyperfine field of that order, which would split it.", "The remaining notes are on the crystal's structure and ground state.", "r²SCAN puts the magnetic metals Cr, Fe and Co too low in energy beside many of their compounds, so one that has been made can seem unstable, most of all where that element is among its competing phases.", "r²SCAN can give a metal moments that are too large, or that the real one lacks, and can choose the wrong order."], "caution": "Some of these results are doubtful; see the notes after them.", "values": {"sites": {"Ti1": {"Vzz_1e21_V_per_m2": 0.12, "asymmetry": 0.0, "isotope": "49Ti", "quadrupole_coupling_size_MHz": 0.741, "highest_NQR_line_MHz": 0.159}, "Ti2": {"Vzz_1e21_V_per_m2": -0.01}, "Fe": {"Vzz_1e21_V_per_m2": -0.14, "asymmetry": 0.0}, "Co1": {"Vzz_1e21_V_per_m2": 0.37, "asymmetry": 0.0, "Vzz_axis": "along c", "isotope": "59Co", "quadrupole_coupling_size_MHz": 3.74, "highest_NQR_line_MHz": 0.801}, "Co2": {"Vzz_1e21_V_per_m2": -1.95, "asymmetry": 0.0, "Vzz_axis": "along c (towards a neighbouring Co)", "isotope": "59Co", "quadrupole_coupling_size_MHz": 19.8, "highest_NQR_line_MHz": 4.24}, "Co3": {"Vzz_1e21_V_per_m2": 0.57, "asymmetry": 0.0, "Vzz_axis": "along c", "isotope": "59Co", "quadrupole_coupling_size_MHz": 5.76, "highest_NQR_line_MHz": 1.23}}}, "structure": {"cell": {"a": 2.963, "c": 14.765}, "sites": [["Ti", "2g", 0, 0, 0.1945], ["Ti", "2g", 0, 0, 0.3981], ["Fe", "1a", 0, 0, 0], ["Co", "1d", 0.5, 0.5, 0.5], ["Co", "2h", 0.5, 0.5, 0.0922], ["Co", "2h", 0.5, 0.5, 0.2958]], "relaxed_in": "r²SCAN", "starting_structure": "a calculated one from the Alexandria database"}, "ground_state": {"method": "r²SCAN", "program": "dft", "energy_above_hull_meV_per_atom": 8, "magnetic_order": "ferromagnetic"}, "notes_on_the_results": {"notes": ["At Co1, a coarser mesh of k-points changes the gradient by 15%.", "By Löwdin's projections, Co1's d orbitals hold 7.79 electrons, and dxy + dx²−y² − (dxz + dyz)/2 − dz² is +0.01, with z along the axis of Vzz; Co2's d orbitals hold 7.78 electrons, and dxy + dx²−y² − (dxz + dyz)/2 − dz² is −0.02, with z along the axis of Vzz; Co3's d orbitals hold 7.78 electrons, and dxy + dx²−y² − (dxz + dyz)/2 − dz² is 0.00, with z along the axis of Vzz. These counts move charge from anions to cations, so they compare only between sites with like neighbours, and to about 0.03 electron. A positive imbalance makes Vzz more positive, but uneven p orbitals, which aren't counted, often outweigh it.", "At Ti1, Ti2 and Fe, a coarser mesh of k-points may change the gradient by up to a quarter, or by 0.04 × 10²¹ V/m² where it is small.", "At Ti2 the asymmetry comes out as 0.00, and 49Ti's coupling and highest NQR line as 0.031 and 0.007 MHz. Only Vzz is given as a value, and it shows only that the gradient is near zero, since in a metal so small a one may be mostly the k-mesh's noise."]}, "run_times": {"this_property": ["r²SCAN single point with electric field gradients, 2 runs (10 atoms, spin-polarised): 33 s (1,350 k-points) and 1.8 min (3,136 k-points) on 16 vCPUs (AMD EPYC).", "r²SCAN single point (10 atoms, 676 k-points, spin-polarised): 1.7 min on 4 vCPUs (AMD EPYC).", "Together these used 45 vCPU-minutes."]}}